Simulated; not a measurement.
{"formula": "V5Mo4Mn", "space_group": "P4/mmm", "property": "vacancy", "of": {"defect": "Mo vacancy", "site": ["Mo", "2h", 0.5, 0.5, 0.1007], "ends_as": "V on Mo's site beside a vacancy of V", "charge": 0}, "method": {"name": "r²SCAN supercell, relaxed in a fixed cell", "program": "dft", "known_error": "In 25 pure metals the vacancy's energy was 0.3 eV from the measured one on average and up to 1.1 eV off; no alloy or metallic compound was checked, and of magnetic compounds only two oxides, whose O vacancies were 0.3 and 0.9 eV too high."}, "notes": ["It is in a ferrimagnetic supercell of 100 atoms that repeats every 9.6 Å.", "In the compound the chemical potential of Mo is at most its element's, and wherever it is lower, the vacancy costs less by as much.", "An element's sites are numbered in the order in which the structure lists them.", "The remaining notes are on the crystal's structure and ground state.", "r²SCAN can give a metal moments that are too large, or that the real one lacks, and can choose the wrong order."], "values": {"formation_energy_with_its_atom_put_in_its_element_eV": 3.62, "the_same_with_no_atom_moved_eV": 3.81, "element_as": "bcc Mo (space group Im-3m)", "change_of_net_moment_muB": 0.0}, "structure": {"cell": {"a": 3.05, "c": 15.211}, "sites": [["V", "1a", 0, 0, 0], ["V", "2g", 0, 0, 0.2016], ["V", "2g", 0, 0, 0.4015], ["Mo", "2h", 0.5, 0.5, 0.1007], ["Mo", "2h", 0.5, 0.5, 0.3024], ["Mn", "1d", 0.5, 0.5, 0.5]], "relaxed_in": "r²SCAN", "starting_structure": "a calculated one from the Alexandria database"}, "ground_state": {"method": "r²SCAN", "program": "dft", "energy_above_hull_meV_per_atom": 22, "magnetic_order": "ferrimagnetic"}, "notes_on_the_results": {"notes": ["Of the sites that DFT relaxed, the cheapest is Mo1.", "Relaxing moves the nearest atoms: 8 V by between 2.57 Å inwards and 0.02 Å outwards; 6 Mo by 0.06 Å inwards on average. One V atom moves into the empty site and leaves its own, so the defect is an antisite beside a vacancy of V. The distances that shorten by 0.4 Å or more, to under 3.6 Å, are 3 V–V from 3.06 to 2.64 Å, 3 V–V from 4.32 to 2.65 Å, 1 V–V from 5.29 to 2.73 Å and 3 Mo–V from 5.07 to 3.07 Å.", "A learned potential (PET-OMat) gave DFT its first guesses. It also pushed the atoms around this vacancy to look for other minima, and the lowest that it reached in that way led DFT to the form that counts. Such a search can miss a still lower one. Also relaxed: Mo2, 0.04 eV higher (its largest move is V's 0.06 Å); Mo1 from its first guess, 0.14 eV higher (its largest move is V's 0.04 Å)."]}, "run_times": {"this_property": ["The learned potential PET-OMat, relaxations of a supercell with a vacancy (99 atoms, 2 defect positions): 72 s on 16 vCPUs (AMD EPYC).", "r²SCAN relaxation in a fixed cell, 4 runs (12 k-points, spin-polarised, 4 steps): from 4.8 min to 7.4 min (both of those: 99 atoms) on 16 vCPUs (AMD EPYC), summing to 22 min.", "r²SCAN single point, 3 runs (spin-polarised): from 38 s (10 atoms, 1,080 k-points) to 3.8 min (99 atoms, 12 k-points) on 16 vCPUs (AMD EPYC), summing to 7.6 min.", "r²SCAN single point (10 atoms, 120 k-points, spin-polarised): 59 s on 4 vCPUs (Intel Xeon).", "r²SCAN single point, 3 runs (99 atoms, 108 k-points, spin-polarised): 30 to 32 min each on 32 vCPUs (Intel Xeon), summing to 94 min.", "Together these used 58 vCPU-hours.", "Its runs, timed or not, include those on the perfect crystal, but not any shared ones behind its element's energy."]}}